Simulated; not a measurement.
{"formula": "Pr2Mo4O15", "space_group": "P-1", "property": "Bader charges", "method": {"name": "r²SCAN, with Bader's analysis of the density", "program": "our DFT code", "known_error": "In our tests on ten compounds of lanthanides with 4f in the core, our DFT code's charge on the lanthanide was 0.03 to 0.08 e higher than VASP's, and no other element's differed by more."}, "notes": ["Sites are numbered by element in the order of the structure's list, and are given only where an element's atoms differ by 0.05 e or more.", "A Bader charge is not an oxidation state: in a salt it's usually smaller, and in an alloy it also counts how the atoms share the space.", "Our own script averages the atoms' charges, and gives any maximum of the density on a bond between two like atoms of a non-metal or metalloid to those atoms.", "The remaining notes are on the crystal's structure and ground state.", "Pr is calculated as trivalent, with its 4f electrons held in the core, so their moment and levels are left out. Its PAW file is pslibrary's, regenerated with an added f projector that was set by agreement with VASP.", "Pr's filled 4f level can really lie above the anions' bands, and narrow the gap greatly.", "The gap in r²SCAN is usually too narrow, unless a real 4f level lies inside it."], "values": {"mean_charges_e": {"Pr": 2.37, "Mo": 2.77, "O": -1.06}, "charges_of_unlike_sites_e": {"Mo1": 2.77, "Mo2": 2.76, "Mo3": 2.75, "Mo4": 2.81, "O1": -1.16, "O2": -1.06, "O3": -1.05, "O4": -1.16, "O5": -1.07, "O6": -1.07, "O7": -0.98, "O8": -1.04, "O9": -1.05, "O10": -1.06, "O11": -1.06, "O12": -1.16, "O13": -1.05, "O14": -0.8, "O15": -1.06}, "mean_basin_volumes_Å3": {"Pr": 17.3, "Mo": 10.4, "O": 16.4}}, "structure": {"cell": {"a": 7.326, "b": 7.558, "c": 11.973, "alpha": 88.6, "beta": 82.35, "gamma": 85.54}, "sites": [["Pr", "2i", 0.1794, 0.0964, 0.2232], ["Pr", "2i", 0.2716, 0.6011, 0.7787], ["Mo", "2i", 0.0687, 0.7556, 0.4772], ["Mo", "2i", 0.218, 0.5803, 0.1268], ["Mo", "2i", 0.2704, 0.0832, 0.8726], ["Mo", "2i", 0.4092, 0.3302, 0.4644], ["O", "2i", 0.0679, 0.4101, 0.1811], ["O", "2i", 0.0885, 0.7446, 0.6227], ["O", "2i", 0.1299, 0.9544, 0.4077], ["O", "2i", 0.1477, 0.9153, 0.8157], ["O", "2i", 0.154, 0.7863, 0.191], ["O", "2i", 0.1696, 0.2767, 0.5438], ["O", "2i", 0.2018, 0.5762, 0.4142], ["O", "2i", 0.2007, 0.1062, 0.0173], ["O", "2i", 0.2099, 0.6102, 0.9823], ["O", "2i", 0.2362, 0.2912, 0.8063], ["O", "2i", 0.391, 0.2486, 0.3288], ["O", "2i", 0.4138, 0.5097, 0.5945], ["O", "2i", 0.4429, 0.5038, 0.1478], ["O", "2i", 0.4552, 0.8285, 0.4793], ["O", "2i", 0.4959, -0.0065, 0.1502]], "relaxed_in": "r²SCAN", "starting_structure": "a calculated one from the Materials Project"}, "ground_state": {"method": "r²SCAN", "program": "our DFT code", "energy_above_hull_meV_per_atom": 10, "magnetic_order_without_4f_moments": "none"}, "run_times": {"this_property": ["Our DFT code, r²SCAN single point with Bader charges (42 atoms, 60 k-points): 58 s on 16 vCPUs (AMD EPYC)."]}}